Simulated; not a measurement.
{"formula": "Ba4Ag3Ge20", "space_group": "Pm-3n", "property": "relaxed structure and ground state", "method": {"name": "r²SCAN", "program": "dft", "in_general": "The crystal is relaxed with density functional theory in a plane-wave PAW code, using r²SCAN, a meta-GGA functional, with spin. DFT starts from a learned potential's guess (PET-MAD or PET-OMat) where that lies near the starting structure, and from the starting structure too where the guess goes far. A few collinear magnetic orders are tried wherever a moment survives, and the relaxation keeps the starting symmetry unless such an order lowers it. All this is at 0 K, for perfectly ordered crystals, without zero-point energy, spin–orbit coupling, a Hubbard U or long-range dispersion forces."}, "structure": {"cell": {"a": 10.88}, "sites": [["Ba", "2a", 0, 0, 0], ["Ba", "6c", 0.25, 0, 0.5], ["Ag", "6d", 0.25, 0.5, 0], ["Ge", "16i", 0.183, 0.183, 0.183], ["Ge", "24k", 0, 0.1153, 0.3068]], "relaxed_in": "r²SCAN", "starting_structure": "a calculated one from the Materials Project", "before_relaxation": {"space_group": "Pm-3n", "cell": {"a": 11.02}, "sites": [["Ba", "2a", 0, 0, 0], ["Ba", "6c", 0.25, 0, 0.5], ["Ag", "6d", 0.25, 0.5, 0], ["Ge", "16i", 0.1829, 0.1829, 0.1829], ["Ge", "24k", 0, 0.1152, 0.3073]]}}, "values": {"volume_Å3_per_atom": 23.85, "density_g_per_cm3": 6.0, "formation_energy_eV_per_atom": -0.297, "cohesive_energy_eV_per_atom": 3.79, "band_gap_eV": 0.0, "magnetic_order": "none"}, "notes_on_the_results": {"notes": ["Relaxed Ba₄Ag₃Ge₂₀: space group Pm-3n, 54 atoms in the primitive cell, 23.85 Å³ per atom, 6.00 g/cm³", "Neighbours: Ba1 has 20 Ge (8 at 3.45 and 12 at 3.57 Å). Ba2 has 20 Ge (8 at 3.66, 8 at 4.05 and 4 at 4.23 Å) and 4 Ag at 3.85 Å. Ag has 4 Ge at 2.56 Å and 4 Ba at 3.85 Å. Ge1 has 4 Ge (3 at 2.51 and 1 at 2.52 Å), 4 Ba (1 at 3.45 and 3 at 4.05 Å) and 3 Ag at 4.05 Å [9 more Ge at 3.98 to 4.09 Å]. Ge2 has 3 Ge at 2.51 Å, 1 Ag at 2.56 Å and 4 Ba (1 at 3.57, 2 at 3.66 and 1 at 4.23 Å) [11 more Ge at 4.04 to 4.20 Å].", "Formation energy: −0.297 eV per atom, from bcc Ba (space group Im-3m), fcc Ag (space group Fm-3m) and Ge (space group Fd-3m).", "Magnetism: no moments survive from a start with parallel spins.", "Band gap (r²SCAN): none, so it is a metal. Its Fermi level lies about 0.1 eV below a gap of about 0.4 eV, with 2 holes between them for every 54 atoms. The density of states at the Fermi level, averaged over about 0.1 eV, is 0.31 per eV per atom."]}, "run_times": {"this_calculation": ["The learned potential PET-MAD, first guess at the structure, which DFT may not use (54 atoms): 9 s on 4 vCPUs (AMD EPYC).", "r²SCAN single point, 4 runs (54 atoms): from 15 s (32 k-points, light settings) to 27 s (3×3×3 k-mesh, spin-polarised) on 16 vCPUs, summing to 89 s.", "r²SCAN relaxation (54 atoms, 32 k-points, 4 steps): 29 s on 16 vCPUs (AMD EPYC).", "r²SCAN single point with band energies (54 atoms, 54 k-points, bands at 19 k-points): 61 s on 16 vCPUs (Intel Xeon).", "Together these used 48 vCPU-minutes."]}}